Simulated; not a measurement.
{"formula": "Co3O4", "space_group": "Fd-3m", "property": "the elastic constants, and the bulk, shear and Young's moduli", "method": {"name": "small strains, starting from the crystal as relaxed in r²SCAN+D3", "program": "our DFT code", "run_in": "r²SCAN+D3", "as_run": ["Our DFT code strained the relaxed crystal, in r²SCAN+D3."], "in_general": "The cell is strained slightly along each independent direction, its atoms are relaxed, and the elastic constants are read from the stresses, in the ground state's own method and magnetic order. The moduli are Hill's means for a dense polycrystal at 0 K. They say how a perfect crystal gives at first, and nothing of when it yields or breaks. Our DFT code, VASP or ABINIT gives the forces and stresses, and our own scripts fit the constants to them. Outside our DFT code they also relax the atoms, and they correct VASP's stress for its cutoff."}, "notes": ["Our DFT code strained the relaxed crystal, in r²SCAN+D3."], "caution": "Some of these results are doubtful; see the notes after them.", "values": {"bulk_modulus_in_GPa": 234, "shear_modulus_in_GPa": 89, "Young's_modulus_in_GPa": 237}, "structure": {"origin_choice": 2, "cell": {"a": 8.024}, "sites": [["Co", "8a", 0.125, 0.125, 0.125], ["Co", "16d", 0.5, 0.5, 0.5], ["O", "32e", 0.2632, 0.2632, 0.2632]], "relaxed_in": "r²SCAN+D3", "starting_structure": "a measured one from the Crystallography Open Database"}, "notes_on_the_results": {"notes": ["Elastic constants in GPa (atoms relaxed under strains of about 1%, averaged over magnetic domains): C₁₁ = 321, C₁₂ = 191, C₄₄ = 110.", "A polycrystal, by Hill's mean: bulk modulus 234 GPa, shear modulus 89.0 GPa, Young's modulus 237 GPa, Poisson's ratio 0.33."], "on_the_method": {"caveats": ["D3's coefficients change steeply with this crystal's size, which may have given it a false cell, energy, modulus or magnetic order."]}}, "run_times": {"this_calculation": ["Our DFT code, r²SCAN+D3 relaxation in a fixed cell for the elastic constants, 5 runs (28 atoms, 108 k-points, spin-polarised): from 52 s (3 steps) to 2.3 min (5 steps) on 16 vCPUs (AMD EPYC), summing to 9.2 min."]}}